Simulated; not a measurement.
{"formula": "CsK2TlBr4", "space_group": "P2/m", "property": "effective masses", "method": {"name": "r²SCAN+rVV10 without spin–orbit coupling or phonons, as the bare bands' conductivity masses, averaged over each edge's carriers at 300 K", "program": "The DFT code and BoltzTraP2 26.3.1", "known_error": "Without spin–orbit coupling, masses in compounds of Tl, Pb, Bi, Po or At can be far off, and in our tests on two lead chalcogenides were about four times the measured ones or more."}, "notes": ["A carrier's mass is the harmonic mean over directions.", "The distance to the next band is the least at one k-point, among the states within 0.1 eV of the edge.", "Spin–orbit coupling on its heavy atoms can change the masses markedly.", "Coordinates of k are in the reciprocal axes of the conventional cell.", "The remaining notes are on the crystal's structure and ground state.", "Without spin–orbit coupling, the gap in r²SCAN+rVV10 of a halide of Tl or Pb is typically about 10% too narrow.", "With spin–orbit coupling a gap in r²SCAN+rVV10 is usually too narrow, so it needn't be nearer the real one than the gap without."], "values": {"electron_mass_mₑ": 0.67, "electron_masses_by_direction_mₑ": {"along b": 0.48, "at 4° from c": 0.65, "at 4° from the normal to the bc plane": 1.2}, "electron_density_of_states_mass_mₑ": 0.69, "effective_density_of_conduction_states_at_300_K_per_cm3": 1.4e+19, "conduction_bottom_at": "zone-boundary point k = (0.5, 0, 0)", "distance_to_the_next_conduction_band_eV": 0.84, "hole_mass_mₑ": 2.9, "hole_masses_by_direction_mₑ": {"at 2° from the normal to the ab plane": 1.4, "along b": 4.9, "at 2° from a": 9.0}, "hole_density_of_states_mass_mₑ": 3.9, "effective_density_of_valence_states_at_300_K_per_cm3": 2e+20, "valence_top_at": "zone-boundary point k = (0, 0, 0.5)", "distance_to_the_next_valence_band_eV": 0.49}, "structure": {"cell": {"a": 8.189, "b": 4.722, "c": 8.329, "beta": 109.04}, "sites": [["Cs", "1a", 0, 0, 0], ["K", "1f", 0, 0.5, 0.5], ["K", "1g", 0.5, 0, 0.5], ["Tl", "1e", 0.5, 0.5, 0], ["Br", "2m", 0.2566, 0, 0.7372], ["Br", "2n", 0.2689, 0.5, 0.2714]], "relaxed_in": "r²SCAN+rVV10", "starting_structure": "a calculated one from the Alexandria database"}, "ground_state": {"method": "r²SCAN+rVV10", "program": "dft", "energy_above_hull_meV_per_atom": 32, "magnetic_order": "none"}, "run_times": {"this_property": ["r²SCAN+rVV10 single point with band energies, 2 runs (8 atoms, 32 k-points): 8 s (bands at 40 k-points) and 10 s (bands at 52 k-points) on 4 vCPUs (AMD EPYC).", "r²SCAN+rVV10 single point with band energies, 4 runs (8 atoms, 32 k-points): from 6 s (bands at 279 k-points) to 18 s (bands at 320 k-points) on 16 vCPUs, summing to 50 s.", "BoltzTraP2, band interpolation and Boltzmann transport (8 atoms, 2 bands, 595 irreducible k-points): 14 s on 4 vCPUs (AMD EPYC).", "Together these used 15 vCPU-minutes."]}}